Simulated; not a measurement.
{"formula": "Ba5B4TeO14", "space_group": "P4/mnc", "property": "electronic permittivity and Born charges", "method": {"name": "HSE06 perturbation theory, with the ions held, on the structure from r²SCAN", "program": "dft", "known_error": "In our tests of HSE06 on 19 crystals without moments, the electronic permittivity was typically 2% from the measured one, and at worst 35% too low."}, "notes": ["The indices and the reflectance, at normal incidence, hold well below the gap and above the vibrations, and the polarisability is by Clausius and Mossotti's relation. A single permittivity is a mean over directions, and the single index and the reflectance follow from the mean electronic permittivity. The principal indices are listed lowest first, and the birefringence is their spread.", "Tensors have x along a and y in the plane of a and b, and a Born tensor is that of the atom at its site's listed position, with a row for each direction of the field. An element's sites are numbered in the structure's order.", "The structure's stability wasn't tested in HSE06.", "The values leave out spin–orbit coupling.", "The remaining notes are on the crystal's structure and ground state.", "The gap in r²SCAN is typically 20 to 30% too narrow, by our tests."], "values": {"electronic_permittivity": 3.13, "refractive_index": 1.77, "principal_refractive_indices": [1.757, 1.757, 1.793], "birefringence": 0.037, "reflectance_below_the_gap": 0.077, "electronic_polarisability_Å3_per_formula_unit": 34.1, "electronic_permittivity_tensor": [[3.09, 0, 0], [0, 3.09, 0], [0, 0, 3.22]], "born_charges_e": [{"site": "Ba1", "mean": 2.71, "tensor": [[2.89, 0.06, 0], [-0.06, 2.89, 0], [0, 0, 2.35]]}, {"site": "Ba2", "mean": 2.74, "tensor": [[2.64, 0.03, -0.01], [0.03, 2.64, 0.01], [0, 0, 2.92]]}, {"site": "B", "mean": 2.2, "tensor": [[1.71, 1.44, 0], [0.94, 1.95, 0], [0, 0, 2.95]]}, {"site": "Te", "mean": 4.76, "tensor": [[5.04, 0.35, 0], [-0.35, 5.04, 0], [0, 0, 4.18]]}, {"site": "O1", "mean": -1.77, "tensor": [[-1.6, -0.08, 0], [0.08, -1.6, 0], [0, 0, -2.11]]}, {"site": "O2", "mean": -1.9, "tensor": [[-2.55, -0.75, 0], [-0.63, -1.78, 0], [0, 0, -1.36]]}, {"site": "O3", "mean": -2.01, "tensor": [[-1.8, -0.26, 0.36], [-0.13, -1.69, 0.27], [0.3, 0.32, -2.54]]}]}, "structure": {"cell": {"a": 7.951, "c": 10.875}, "sites": [["Ba", "2a", 0, 0, 0], ["Ba", "8g", 0.1645, 0.6645, 0.25], ["B", "8h", 0.1494, 0.3721, 0], ["Te", "2b", 0, 0, 0.5], ["O", "4e", 0, 0, 0.3263], ["O", "8h", 0.2525, 0.5219, 0], ["O", "16i", 0.103, 0.3069, 0.1098]], "relaxed_in": "r²SCAN", "starting_structure": "a guess, made by putting other elements into another crystal's structure, and relaxing or resizing it with learned potentials"}, "ground_state": {"method": "r²SCAN", "program": "dft", "energy_above_hull_meV_per_atom": 0, "magnetic_order": "none"}, "run_times": {"this_property": ["HSE06 single point (48 atoms, 4 k-points): 22 s on 16 vCPUs (Intel Xeon).", "HSE06 DFPT permittivity and Born charges with their ground state (48 atoms, 4 k-points, further k-points of its own for the field's response): 2.3 min on 16 vCPUs (Intel Xeon).", "Together these used 43 vCPU-minutes."]}}